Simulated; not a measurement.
{"material": "Pd(111) on KTaO₃(110) (cubic perovskite structure)", "family": "metal films on oxides and halides", "design": {"metal": "Pd(111)", "substrate": "KTaO3(110)"}, "interface": "Pd(111) on KTaO₃(110) (cubic perovskite structure)", "metal_structure": "fcc", "model": "A clean film on a clean face, at 0 K. It is strained to a common cell with at least six of its atoms to a layer, and never to a smaller one or a multiple of that, even where the two lattices match, so it usually meets the face at many different sites. The work of adhesion is the work to part them, or twice the metal's surface energy if that is less. The contact angle follows from it by the Young–Dupré equation.", "method": "r²SCAN+rVV10 with PAW at 450 eV, in the DFT code. The learned potential PET-MAD searched for the face's reconstruction and the film's placing, and DFT relaxed the lowest that it found, with the ceramic's lower half held and the film's outer layers rigid. There is no dipole correction. Each material's crystal and surface energy, and an insulator's band edges, were calculated once beforehand, and aren't among this design's timed runs.", "check_against_measurements": {"summary": "The work of adhesion was compared with published wetting, mostly read at second hand (Harding 1970, Ogino 1973, Li 1992, Gladkikh 2015, and others). Nearly all is of liquid drops, whose works were divided by 0.78, the median ratio of the liquids' measured tensions to the calculated surface energies. On 46 pairs, changes were 0.73 J/m² off, against 0.84 for predicting none, but changes of substrate alone were no better than predicting none, and Fe, Co and Ni on silica came out about 1 J/m² too low. So the least change is supported only for a change of metal. A single contact angle, fitted to all pairs, does better, at 0.60. Pairs that reacted in the laboratory were left out, though some are allowed here, such as Ti on MgO. The angle was not scored, and the height and the barrier are unchecked. Three pairs that were found later, on Y₂O₃ and BaTiO₃, were missed by 0.4 to 0.6 J/m², and leave those figures nearly as they are. Only 16 of the listed crystals were compared, so the rest are unchecked, as are films of Sb, Bi and compounds.", "properties": {"work of adhesion": {"bar": "missed, with an error in a change of 0.73 J/m² where at most 0.45 was allowed, and 73% of signs right where 80% were needed", "least_change_taken_as_resolved": "0.8 J/m²"}}, "failed": {"a work of adhesion's change between two substrates": "an error in a change of 0.68 J/m², against a bar of 0.45 and 0.60 for predicting no change"}}, "warnings": ["This face is polar, so half of its outermost plane was moved to the slab's other side. A real one may be compensated otherwise.", "A barrier below about 1 eV may be no barrier at all, since r²SCAN's Fermi level stops near its own conduction edge, which lies up to 0.8 eV below HSE06's.", "There is no Hubbard U, and no spin unless the metal is a magnet, so electrons that pass to the oxide's cations are poorly described."], "caution": "Some of these results are doubtful; see the notes after them.", "work_of_adhesion_J_per_m2": 0.9, "work_to_part_J_per_m2": 0.9, "work_to_part_before_sides_relax_J_per_m2": 1.07, "work_to_part_by_PET_MAD_J_per_m2": 0.54, "given_back_as_sides_relax_J_per_m2": {"film": 0.05, "ceramic": 0.12}, "contact_angle_degrees": 122, "metal_surface_energy_J_per_m2": 1.89, "ceramic_surface_energy_mean_of_both_faces_J_per_m2": 1.57, "first_layer_above_highest_ceramic_atom_angstrom": 1.92, "first_layer_to_nearest_ceramic_atom": {"Pd–O": {"least_angstrom": 2.12, "mean_angstrom": 2.77, "film_atoms": 11, "film_atoms_near_the_least": 3, "near_means_within_angstrom": 0.35}, "Pd–K": {"least_angstrom": 3.14, "mean_angstrom": 3.59, "film_atoms": 11, "film_atoms_near_the_least": 5, "near_means_within_angstrom": 0.35}, "Pd–Ta": {"least_angstrom": 3.09, "mean_angstrom": 3.79, "film_atoms": 11, "film_atoms_near_the_least": 2, "near_means_within_angstrom": 0.35}}, "in_the_top_angstrom_of_a_cell_of_the_bare_face": "1 O and 1 K", "area_angstrom2": 67.2, "film_principal_strains": [-0.003, -0.0651], "angle_as_laid_between_film_shortest_in_plane_bond_and_face_shortest_repeat_degrees": 11.4, "k_mesh": [4, 3, 1], "ceramic_HSE06_gap_on_its_mesh_eV": 3.6, "barrier_definition": "The bulk's HSE06 conduction edge, lined up on the electrostatic potential at the slab's middle atoms, less the slab's r²SCAN+rVV10 Fermi level. The range is the span of those atoms' line-ups. That span is between single sites of a thin, relaxed slab, and isn't the mean's error. In 173 test designs the innermost atoms alone moved the mean by at most about 0.25 eV.", "bulk_HSE06_and_r2SCAN_edges_seconds_on_16_CPUs": 7, "crystals": ["KTaO₃ is indexed in Pm-3m, with a = 3.981 Å, as DFT relaxed it. It started from the Crystallography Open Database's entry 2102087, which PET-MAD relaxed first."], "structure_relaxed_by_PET_MAD": {"cell_angstrom": [[-5.63, 3.981, 0.0], [-5.63, -7.962, 0.0], [0.0, 0.0, 28.173]], "elements": ["O", "O", "O", "K", "K", "K", "Ta", "Ta", "Ta", "O", "O", "O", "O", "O", "O", "O", "O", "O", "K", "K", "K", "Ta", "Ta", "Ta", "O", "O", "O", "O", "O", "O", "O", "O", "O", "K", "K", "K", "Ta", "Ta", "Ta", "O", "O", "O", "O", "O", "O", "Pd", "Pd", "Pd", "Pd", "Pd", "Pd", "Pd", "Pd", "Pd", "Pd", "Pd", "Pd", "Pd", "Pd", "Pd", "Pd", "Pd", "Pd", "Pd", "Pd", "Pd", "Pd", "Pd", "Pd", "Pd", "Pd", "Pd", "Pd", "Pd", "Pd", "Pd", "Pd", "Pd", "Pd", "Pd", "Pd", "Pd", "Pd", "Pd", "Pd", "Pd", "Pd", "Pd", "Pd"], "positions_angstrom": [[-7.294, -1.99, 5.5], [-7.294, -5.971, 5.5], [-1.664, -1.99, 5.5], [-5.757, -3.981, 6.348], [-0.127, 0.0, 6.348], [-5.757, 0.0, 6.348], [-8.39, -1.991, 6.911], [-8.39, -5.972, 6.911], [-2.76, -1.991, 6.911], [-8.741, -3.981, 6.815], [-3.111, 0.0, 6.815], [-3.111, -3.981, 6.815], [-7.201, -1.99, 8.311], [-7.201, -5.971, 8.311], [-1.571, -1.99, 8.311], [-4.484, -5.971, 8.116], [-4.484, 1.991, 8.116], [-4.484, -1.99, 8.116], [-8.445, -3.981, 9.638], [-2.815, 0.0, 9.638], [-2.815, -3.981, 9.638], [-5.63, -1.99, 9.638], [-5.63, -5.971, 9.638], [-5.63, 1.99, 9.638], [-5.63, -3.981, 9.638], [0.0, 0.0, 9.638], [-5.63, 0.0, 9.638], [-4.414, -5.969, 11.129], [-4.422, 1.992, 11.135], [-4.423, -1.992, 11.144], [-7.198, -1.988, 11.009], [-7.191, -5.975, 11.013], [-1.552, -1.99, 11.041], [-5.673, -4.01, 12.678], [-0.07, 0.008, 12.771], [-5.72, 0.014, 12.712], [-8.398, -2.006, 12.431], [-8.408, -5.97, 12.407], [-2.793, -1.991, 12.408], [-8.691, -3.984, 12.457], [-3.051, 0.01, 12.474], [-3.017, -3.985, 12.489], [-7.113, -2.072, 13.739], [-7.198, -5.917, 13.781], [-1.623, -1.961, 13.827], [-8.053, 2.326, 15.757], [-11.107, 5.598, 15.765], [-8.584, 4.856, 15.747], [-10.091, 0.528, 15.73], [-7.557, -0.207, 15.831], [-10.612, 3.053, 15.766], [-12.141, -1.306, 15.705], [-9.604, -2.013, 15.557], [-12.684, 1.253, 15.736], [-11.625, -3.818, 15.912], [-14.733, -0.563, 15.731], [-9.162, 3.45, 18.064], [-6.61, 2.727, 18.153], [-9.686, 5.992, 18.091], [-11.229, 1.64, 18.098], [-8.674, 0.921, 18.118], [-11.727, 4.175, 18.126], [-13.257, -0.147, 18.056], [-10.73, -0.898, 18.017], [-13.804, 2.375, 18.102], [-12.763, -2.687, 18.144], [-10.174, -3.41, 18.121], [-10.268, 4.583, 20.426], [-7.709, 3.859, 20.426], [-5.15, 3.135, 20.426], [-12.316, 2.773, 20.426], [-9.756, 2.049, 20.426], [-7.198, 1.326, 20.426], [-14.363, 0.964, 20.426], [-11.804, 0.24, 20.426], [-9.245, -0.484, 20.426], [-13.851, -1.57, 20.426], [-11.292, -2.293, 20.426], [-8.221, 2.411, 22.673], [-11.292, 5.668, 22.673], [-8.733, 4.945, 22.673], [-10.268, 0.602, 22.673], [-7.709, -0.122, 22.673], [-10.78, 3.135, 22.673], [-12.316, -1.208, 22.673], [-9.756, -1.932, 22.673], [-12.827, 1.326, 22.673], [-11.804, -3.741, 22.673], [-14.875, -0.484, 22.673]]}, "structure_relaxed_by_DFT": {"cell_angstrom": [[-5.63, 3.981, 0.0], [-5.63, -7.962, 0.0], [0.0, 0.0, 28.173]], "elements": ["O", "O", "O", "K", "K", "K", "Ta", "Ta", "Ta", "O", "O", "O", "O", "O", "O", "O", "O", "O", "K", "K", "K", "Ta", "Ta", "Ta", "O", "O", "O", "O", "O", "O", "O", "O", "O", "K", "K", "K", "Ta", "Ta", "Ta", "O", "O", "O", "O", "O", "O", "Pd", "Pd", "Pd", "Pd", "Pd", "Pd", "Pd", "Pd", "Pd", "Pd", "Pd", "Pd", "Pd", "Pd", "Pd", "Pd", "Pd", "Pd", "Pd", "Pd", "Pd", "Pd", "Pd", "Pd", "Pd", "Pd", "Pd", "Pd", "Pd", "Pd", "Pd", "Pd", "Pd", "Pd", "Pd", "Pd", "Pd", "Pd", "Pd", "Pd", "Pd", "Pd", "Pd", "Pd"], "positions_angstrom": [[-7.294, -1.99, 5.5], [-7.294, -5.971, 5.5], [-1.664, -1.99, 5.5], [-5.757, -3.981, 6.348], [-0.127, 0.0, 6.348], [-5.757, 0.0, 6.348], [-8.39, -1.991, 6.911], [-8.39, -5.972, 6.911], [-2.76, -1.991, 6.911], [-8.741, -3.981, 6.815], [-3.111, 0.0, 6.815], [-3.111, -3.981, 6.815], [-7.201, -1.99, 8.311], [-7.201, -5.971, 8.311], [-1.571, -1.99, 8.311], [-4.484, -5.971, 8.116], [-4.484, 1.991, 8.116], [-4.484, -1.99, 8.116], [-8.445, -3.981, 9.638], [-2.815, 0.0, 9.638], [-2.815, -3.981, 9.638], [-5.63, -1.99, 9.638], [-5.63, -5.971, 9.638], [-5.63, 1.99, 9.638], [-5.63, -3.981, 9.638], [0.0, 0.0, 9.638], [-5.63, 0.0, 9.638], [-4.409, -5.973, 11.112], [-4.422, 1.993, 11.128], [-4.42, -1.99, 11.135], [-7.214, -1.989, 10.967], [-7.206, -5.977, 10.965], [-1.562, -1.982, 10.986], [-5.636, -4.019, 12.606], [-0.042, 0.011, 12.685], [-5.689, 0.019, 12.692], [-8.371, -2.007, 12.452], [-8.376, -5.969, 12.397], [-2.759, -1.991, 12.39], [-8.665, -3.99, 12.454], [-3.032, 0.011, 12.464], [-2.981, -3.978, 12.473], [-6.984, -2.076, 13.64], [-7.099, -5.923, 13.697], [-1.525, -1.951, 13.74], [-8.012, 2.337, 15.694], [-11.073, 5.612, 15.706], [-8.544, 4.875, 15.677], [-10.062, 0.534, 15.675], [-7.528, -0.197, 15.737], [-10.577, 3.07, 15.712], [-12.095, -1.298, 15.634], [-9.554, -2.001, 15.308], [-12.639, 1.27, 15.666], [-11.588, -3.805, 15.808], [-14.682, -0.545, 15.636], [-9.151, 3.462, 17.993], [-6.601, 2.731, 18.057], [-9.668, 6.001, 18.002], [-11.218, 1.642, 18.022], [-8.66, 0.927, 18.028], [-11.721, 4.179, 18.028], [-13.239, -0.153, 17.962], [-10.703, -0.9, 17.919], [-13.79, 2.372, 17.993], [-12.744, -2.688, 18.046], [-10.154, -3.404, 18.002], [-10.281, 4.572, 20.331], [-7.722, 3.848, 20.331], [-5.163, 3.124, 20.331], [-12.329, 2.762, 20.331], [-9.77, 2.038, 20.331], [-7.21, 1.314, 20.331], [-14.376, 0.952, 20.331], [-11.817, 0.229, 20.331], [-9.258, -0.495, 20.331], [-13.864, -1.581, 20.331], [-11.305, -2.305, 20.331], [-8.234, 2.4, 22.578], [-11.305, 5.657, 22.578], [-8.746, 4.934, 22.578], [-10.281, 0.591, 22.578], [-7.722, -0.133, 22.578], [-10.793, 3.124, 22.578], [-12.329, -1.219, 22.578], [-9.77, -1.943, 22.578], [-12.84, 1.314, 22.578], [-11.817, -3.752, 22.578], [-14.888, -0.495, 22.578]]}, "notes_on_the_results": {"known_limit": "The work to part is the strained film's, while the metal's surface energy is the unstrained one. The contact angle, the cap on the work of adhesion and any interface energy therefore mix the two, and may be biased where the strain changes the film's area by over 5%, as it does in this cell. The size of that bias wasn't calculated. "}, "run_times": ["search of a film's placings with PET-MAD (89 atoms): 66 s on 16 vCPUs (AMD EPYC).", "r²SCAN+rVV10 relaxation of a slab, 5 runs (44 to 89 atoms): 33 to 330 s each on 16 vCPUs (AMD EPYC, Intel Xeon).", "r²SCAN+rVV10 levels of a slab (89 atoms): 82 s on 16 vCPUs (AMD EPYC)."]}